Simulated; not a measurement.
{"material": "amorphous Hf₈₉Si₆Ta₅ oxide", "family": "amorphous high-κ oxides", "design": {"base": "Hf", "second": "Si", "second_percent": 6, "third": "Ta", "third_percent": 5, "fourth": null, "fourth_percent": 0, "nitrogen": 0}, "nominal_atomic_percent": {"Hf": 29.42, "O": 66.94, "Si": 1.98, "Ta": 1.65}, "method": "The learned potential PET-MAD-S 1.6 cooled 6 melts of about 100 atoms (starting temperature 4300 to 4400 K) at 94 to 290 K/ps, with its pressure corrected to DFT's, to 45% of their starting temperature, and then to 300 K in a few ps. r²SCAN+rVV10 then relaxed each glass's atoms and volume at 0 K. Springs kept the hot anions from pairing. So fast a quench leaves more disorder than a real glass has, and the composition may really crystallise or unmix. VASP then calculated the cells in r²SCAN+rVV10 at one k-point, without spin. A cell counts as relaxed if no force is over 0.15 eV/Å. A learned potential proposes how the ions follow a strain or a field, and directions in which it slides are pinned. That can leave one cell's modulus a fifth too high. The moduli are Voigt's averages, an upper bound. Neighbours are counted within 1.32 times the cation's usual distance to its three nearest anions, and their means are over the cations. The mean bond length averages each kind of bond's median. The formation energy is from the elements' crystals and molecules, whose runs had their own cutoff and k-meshes, with no correction. The electrons' responses are plain r²SCAN's. The spectrum is of independent electrons on a finer mesh, with the empty bands raised by HSE06's shift. Tauc's line is fitted where α is 30,000 to 200,000 per cm, and no gap is given where it ends well below the cells' lowest transitions. The index is at 633 nm, from ε∞ in a finite field, with that spectrum's dispersion.", "check_against_measurements": {"summary": "Against measurements on dense films and bulk glasses of oxides and oxynitrides, this method's mean error, and its root-mean-square error in a change, were: density 1% low and 5% (45 cases); Young's modulus 18% low and 21% (29 cases); index 1% high and 3% (34 cases); dielectric constant κ 3% low and 37% (76 cases); Tauc gap 13% low and 23% (31 cases, and 1 with no value). Over amorphous materials of all sorts, they were 1% high and 2% for 50 bond lengths, and 1% high and 13% for 53 coordination numbers. No formation energy or thermal conductivity was compared.", "properties": {"density": {"bar": "met", "least_change_taken_as_resolved": "12%"}, "Young's modulus": {"bar": "missed, with an error in a change of 21% (23% among films), against a bar of 11% and 64% for predicting no change", "least_change_taken_as_resolved": "26%"}, "refractive index": {"bar": "missed, with an error in a change of 4.1% among films, against a bar of 3.5% and 19% for predicting no change", "least_change_taken_as_resolved": "7%"}, "dielectric constant κ": {"bar": "missed, with an error in a change of 37% (45% among films), against a bar of 15% and 90% for predicting no change", "least_change_taken_as_resolved": "57%"}, "Tauc gap": {"bar": "missed, with an error in a change of 23%, against a bar of 9% and 39% for predicting no change", "least_change_taken_as_resolved": "26%"}, "mean bond length": {"bar": "missed, with an error in a change of 2.7% among films, against a bar of 2% and 22% for predicting no change", "least_change_taken_as_resolved": "4%"}, "mean coordination number": {"bar": "missed, with an error in a change of 13% (15% among films), against a bar of 10% and 69% for predicting no change", "least_change_taken_as_resolved": "17%"}}}, "density_g_per_cm3": {"mean": 8.989, "standard_error": 0.063, "cells": 6}, "youngs_modulus_gpa": {"mean": 138.306, "standard_error": 9.792, "cells": 4}, "refractive_index": {"mean": 2.07, "standard_error": 0.01, "cells": 4}, "static_dielectric_constant": {"mean": 18.291, "standard_error": 0.667, "cells": 4}, "tauc_gap_ev": {"mean": 5.223, "standard_error": 0.119, "cells": 4}, "mean_coordination": {"mean": 6.131, "standard_error": 0.049, "cells": 6}, "mean_bond_length_angstrom": {"mean": 2.077, "standard_error": 0.002, "cells": 6}, "formation_energy_ev_per_atom": {"mean": -3.632, "standard_error": 0.009, "cells": 6}, "reuss_lower_bound_on_youngs_modulus_gpa": 121.593, "neighbours": {"Hf": {"O": {"number": 6.273, "median_distance_angstrom": 2.103}}, "O": {"Hf": {"number": 2.753, "median_distance_angstrom": 2.103}, "Si": {"number": 0.122, "median_distance_angstrom": 1.629}, "Ta": {"number": 0.152, "median_distance_angstrom": 1.982}}, "Si": {"O": {"number": 4.083, "median_distance_angstrom": 1.629}}, "Ta": {"O": {"number": 6.1, "median_distance_angstrom": 1.982}}}, "spectrum": {"note": "Near and below the gap it includes the defect states that so fast a quench leaves.", "photon_energy_ev": [4.2, 4.7, 5.2, 5.7, 6.2, 6.7, 7.2, 7.7, 8.2], "epsilon_2": [0.0, 0.0, 0.031, 0.247, 0.817, 1.862, 3.364, 4.683, 5.234]}, "notes_on_the_results": {"remarks": ["1 of the 6 melts showed Bragg peaks at first, and ended amorphous only when cooled again, faster.", "Cell 1 gave no elastic constants. They came out unstable, which this method's noise can cause.", "Cell 4 gave no elastic constants. They came out unstable, which this method's noise can cause.", "HSE06's highest filled and lowest empty levels at Γ, which may be a defect's, lie 4.88, 5.39, 4.91, 5.51 eV apart in the cells. It puts the six levels on each side of the gap 1.11 eV further apart, on average, than r²SCAN does.", "Tauc's line is fitted to the cells' mean r²SCAN spectrum of independent electrons, raised by that much, where α is 30,000 to 200,000 cm⁻¹. α first reaches 10,000 cm⁻¹ at 5.45 eV and 100,000 cm⁻¹ at 6.25 eV.", "The cells' own indices are 2.067, 2.086, 2.084, 2.044, and those cells' mean density is 9.033 g/cm³."]}, "run_times": ["melt and quench on the learned potential PET-MAD-S 1.6 (with VASP's single points, to correct its pressure), 6 runs (99 to 100 atoms): 4,457 to 6,649 s each on 4 vCPUs (Intel Xeon).", "r²SCAN+rVV10 relaxation in VASP, 6 runs (99 to 100 atoms): 332 to 2,255 s each on 16 vCPUs (AMD EPYC, Intel Xeon).", "r²SCAN response to a field in VASP, 4 runs (99 to 100 atoms): 917 to 1,686 s each on 16 vCPUs (AMD EPYC, Intel Xeon).", "r²SCAN+rVV10 force constants in VASP, 4 runs (99 to 100 atoms): 932 to 1,377 s each on 16 vCPUs (AMD EPYC, Intel Xeon).", "r²SCAN+rVV10 elastic constants in VASP, with no result, 2 runs: 780 to 864 s each on 16 vCPUs (AMD EPYC).", "HSE06 levels in VASP, 4 runs (99 to 100 atoms): 191 to 237 s each on 16 vCPUs (AMD EPYC, Intel Xeon).", "r²SCAN optical spectrum in VASP, 4 runs (99 to 100 atoms): 736 to 1,064 s each on 16 vCPUs (AMD EPYC, Intel Xeon).", "r²SCAN+rVV10 elastic constants in VASP, 4 runs (100 atoms): 914 to 1,385 s each on 16 vCPUs (AMD EPYC)."]}